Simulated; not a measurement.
{"formula": "Bi5Nb2O12", "space_group": "C2/m", "property": "effective masses", "method": {"name": "r²SCAN without spin–orbit coupling or phonons, as the bare bands' conductivity masses, averaged over each edge's carriers at 300 K", "program": "The DFT code and BoltzTraP2 26.3.1", "known_error": "We have no test on magnets or on bands as narrow as its electrons', whose masses depend strongly on the functional, and whose real carriers often hop as small polarons."}, "notes": ["A carrier's mass is the harmonic mean over directions.", "The distance to the next band is the least at one k-point, among the states within 0.1 eV of the edge.", "Spin–orbit coupling on its heavy atoms can change the masses markedly.", "The moments are held in their order, which a real crystal may have lost at 300 K. Another order, even of nearly the same energy, can halve or double a heavy mass.", "Values are capped at 50 mₑ. A heavier mass is only rough, and the interpolation's noise can make it far too light.", "The remaining notes are on the crystal's structure and ground state.", "With spin–orbit coupling a gap in r²SCAN is usually too narrow, so it needn't be nearer the real one than the gap without.", "r²SCAN can choose the wrong magnetic order, or give one to a crystal that really has none."], "caution": "Some of these results are doubtful; see the notes after them.", "structure": {"cell": {"a": 12.875, "b": 6.05, "c": 7.683, "beta": 108.34}, "sites": [["Bi", "2a", 0, 0, 0], ["Bi", "4i", 0.3023, 0, 0.1495], ["Bi", "4i", 0.3116, 0, 0.6859], ["Nb", "4h", 0, 0.2326, 0.5], ["O", "4i", 0.008, 0, 0.3144], ["O", "4i", 0.4971, 0, 0.6746], ["O", "8j", 0.1522, 0.2512, 0.082], ["O", "8j", 0.16, 0.2562, 0.5991]], "relaxed_in": "r²SCAN", "starting_structure": "a calculated one from the Alexandria database"}, "values": {"electron_mass_mₑ": 6.6, "electron_masses_by_direction_mₑ": {"along b": 3.5, "along c": 6.5, "normal to the bc plane": "over 50"}, "electron_density_of_states_mass_mₑ": 6.9, "effective_density_of_conduction_states_at_300_K_per_cm3": 4.6e+20, "distance_to_the_next_conduction_band_of_its_spin_eV": 0.11, "hole_mass_mₑ": 2.8, "hole_masses_by_direction_mₑ": {"along c": 1.1, "along b": 6.3, "normal to the bc plane": "over 50"}, "hole_density_of_states_mass_mₑ": 5.7, "effective_density_of_valence_states_at_300_K_per_cm3": 3.4e+20, "distance_to_the_next_valence_band_of_its_spin_eV": 1.54}, "ground_state": {"method": "r²SCAN", "program": "dft", "energy_above_hull_meV_per_atom": 111, "magnetic_order": "antiferromagnetic"}, "notes_on_the_results": {"notes": ["Electrons: 3.47 mₑ along b, 6.55 along c and 80 normal to the bc plane, with a harmonic mean of 6.62. Their density-of-states mass, with all bands and valleys, is 6.93 mₑ. At the edge's own wavevector, the next band of its spin lies 0.32 eV higher. Among the states within 0.1 eV of the edge, that vertical distance falls to about 0.11 eV.", "Holes: 1.11 mₑ along c, 6.29 along b and 480 normal to the bc plane, with a harmonic mean of 2.83. Their density-of-states mass, with all bands and valleys, is 5.73 mₑ. At the edge's own wavevector, the next band of its spin lies 1.75 eV lower. Among the states within 0.1 eV of the edge, that vertical distance falls to about 1.54 eV.", "The gap of these bands, 0.85 eV, is well under HSE06's, 1.62, so their edges may be other states than the real ones, or have other shapes.", "The magnetic cell is twice as large as the crystal's primitive cell. That folds the bands, so the next band can be the same one, brought from another wavevector.", "The remaining notes are on the crystal's structure and ground state.", "The ground state's band edges weren't searched for again with spin–orbit coupling, so its gap with that may be too wide.", "Where a spin is spread over several atoms, as here, the gap in r²SCAN was typically about half of HSE06's in our tests."]}, "run_times": {"this_property": ["r²SCAN single point with band energies, 6 runs (38 atoms, 108 k-points, spin-polarised): from 36 s (bands at 2 k-points) to 3.0 min (bands at 320 k-points) on 16 vCPUs (AMD EPYC), summing to 12 min.", "BoltzTraP2, band interpolation and Boltzmann transport (38 atoms, 8 bands, 501 irreducible k-points): 4 s on 4 vCPUs (Intel Xeon).", "Together these used 3.2 vCPU-hours."]}}